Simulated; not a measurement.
{"formula": "KCeON", "space_group": "R3m", "property": "effective masses", "method": {"name": "r²SCAN without spin–orbit coupling or phonons, as the bare bands' conductivity masses, averaged over each edge's carriers at 300 K", "program": "The DFT code and BoltzTraP2 26.3.1"}, "notes": ["A carrier's mass is the harmonic mean over directions.", "The distance to the next band is the least at one k-point, among the states within 0.1 eV of the edge.", "Values are capped at 50 mₑ. A heavier mass is only rough, and the interpolation's noise can make it far too light.", "Coordinates of k are in the reciprocal axes of the conventional cell.", "The remaining notes are on the crystal's structure and ground state.", "The gap in r²SCAN is typically 20 to 30% too narrow, by our tests."], "caution": "Some of these results are doubtful; see the notes after them.", "values": {"electron_mass_mₑ": 15, "electron_masses_by_direction_mₑ": {"in the ab plane": 10, "along c": "over 50"}, "electron_density_of_states_mass_mₑ": 16, "effective_density_of_conduction_states_at_300_K_per_cm3": 1.6e+21, "conduction_bottom_at": "Γ", "distance_to_the_next_conduction_band_eV": 0.2, "hole_mass_mₑ": 3.3, "hole_masses_by_direction_mₑ": {"in the ab plane": 2.2, "along c": "over 50"}, "hole_density_of_states_mass_mₑ": 12, "effective_density_of_valence_states_at_300_K_per_cm3": 1e+21, "valence_top_at": "zone-boundary point k = (0, 0.5, 1)", "distance_to_the_next_valence_band_eV": 0.13}, "structure": {"cell": {"a": 3.583, "c": 19.225}, "sites": [["K", "3a", 0, 0, 0], ["Ce", "3a", 0, 0, 0.171], ["O", "3a", 0, 0, 0.775], ["N", "3a", 0, 0, 0.5582]], "relaxed_in": "r²SCAN", "starting_structure": "a calculated one from the Alexandria database"}, "ground_state": {"method": "r²SCAN", "program": "dft", "energy_above_hull_meV_per_atom": 33, "magnetic_order": "none"}, "notes_on_the_results": {"notes": ["Electrons, whose edge lies at Γ: 9.97 mₑ in the ab plane and 4000 along c, with a harmonic mean of 14.9. Their density-of-states mass, with all bands and valleys, is 16.1 mₑ. At the edge's own wavevector, the next band lies 0.34 eV higher. Among the states within 0.1 eV of the edge, that vertical distance falls to about 0.20 eV.", "Holes, whose edge lies at the zone-boundary point k = (0, 0.5, 1): 2.23 mₑ in the ab plane and 63 along c, with a harmonic mean of 3.29. Their density-of-states mass, with all bands and valleys, is 11.7 mₑ. At the edge's own wavevector, the next band lies 0.15 eV lower. Among the states within 0.1 eV of the edge, that vertical distance falls to about 0.13 eV.", "With spin–orbit coupling the conduction bottom is at a point near k = (0.03, 0.01, 0.54), so the electrons' masses may differ from these.", "The gap of these bands, 1.78 eV, is well under HSE06's with spin–orbit coupling, 3.09, so their edges may be other states than the real ones, or have other shapes.", "The conduction band may be cerium's 4f, which r²SCAN misplaces."], "on_the_method": {"known_error": "We have no test on bands as narrow as its electrons' and holes', whose masses depend strongly on the functional, and whose real carriers often hop as small polarons."}}, "run_times": {"this_property": ["r²SCAN single point with band energies, 6 runs (4 atoms, 196 k-points): from 6 s (bands at 1 k-point) to 21 s (bands at 290 k-points) on 4 vCPUs, summing to 82 s.", "BoltzTraP2, band interpolation and Boltzmann transport (4 atoms, 7 bands, 465 irreducible k-points): 11 s on 4 vCPUs (AMD EPYC).", "Together these used 6.2 vCPU-minutes."]}}